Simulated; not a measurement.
{"material": "amorphous Ta₀.₉Ga₀.₁O₂.₄ on monolayer WSe₂", "family": "amorphous insulators on monolayer channels", "design": {"channel": "WSe2", "host": "Ta", "guest": "Ga", "share": 0.1, "nitrogen": 0}, "what": "one cell of amorphous Ta₀.₉Ga₀.₁O₂.₄", "formula": "Ga3Ta27O72", "method": "Quenched from the melt with the learned potential PET-MAD, which also gave the vibrations, and relaxed with its cell in r²SCAN (our DFT code). The gap with vibrations is from one snapshot, so its difference from the gap at rest is noisy. A gap is at Γ. It passes over one filled level for every 20 anions, and up to as many empty ones that are spread over fewer than ten atoms. The optical permittivity is from r²SCAN in VASP.", "check_against_measurements": {"summary": "This method failed its check, against 20 barriers for holes by photoemission on MoS₂ and WS₂ of one or more layers. A change of insulator was 1.31 eV off (root mean square), where 0.5 was allowed and predicting no change gives 1.28. The values were 1.0 eV off, and the worst, one each of TiO₂ and ZnO, 2.5 eV. Three changes of channel on silica were 0.95 eV off, against 0.57. Six conduction edges by internal photoemission were from 0.4 eV too low to 1.4 eV too high. These figures are from before hydrogen was tethered to the anions in the melt. The channel's gap, which the barrier for electrons subtracts, is unchecked, as are the density, the permittivity and the bonds.", "properties": {}}, "caveats": ["By our own rule, a cell is partly crystallised if its cations' strongest Bragg peak is over half a perfect crystal's. Glassy ones have 0.15 to 0.4 of it, and some lie between.", "The hybrid's gaps of these glasses can miss those of real films by about 2 eV either way. Silica's is 9.9 eV against a measured 8.9 (Afanas'ev and Stesmans, 2000)."], "quench_ps": 14.1, "partly_crystallised": false, "density_g_cm3": 6.966, "optical_permittivity_zz": 4.041, "gap_ev": {"r2scan": 3.932, "hse06": 5.007, "dielectric_dependent_pbe0": 5.752, "dielectric_dependent_pbe0_with_vibrations": 5.621}, "cations": {"Ga": {"anions_around": 4.0, "median_bond_angstrom": 1.835}, "Ta": {"anions_around": 5.704, "median_bond_angstrom": 1.959}}, "largest_force_left_ev_angstrom": 0.034, "structure_from_learned_potential": {"lattice_angstrom": [[11.503, 0.0, 0.0], [0.0, 11.503, 0.0], [0.0, 0.0, 11.503]], "sites_fractional": [["O", 0.114, 0.7646, 0.0296], ["O", 0.5871, 0.1936, 0.6614], ["O", 0.8371, 0.2102, 0.8313], ["O", 0.7959, 0.0683, 0.0464], ["Ta", 0.9392, 0.1191, 0.1144], ["O", 0.031, 0.9829, 0.0912], ["O", 0.5867, 0.1222, 0.2008], ["O", 0.3983, 0.0599, 0.7438], ["O", 0.7478, 0.7387, 0.4275], ["Ta", 0.2914, 0.3153, 0.9005], ["Ga", 0.6785, 0.1708, 0.8017], ["Ta", 0.6433, 0.5894, 0.7604], ["O", 0.6353, 0.7154, 0.8685], ["O", 0.535, 0.0477, 0.4159], ["Ta", 0.1133, 0.9159, 0.9588], ["O", 0.0682, 0.1908, 0.2254], ["O", 0.9919, 0.1395, 0.6697], ["Ta", 0.8132, 0.3757, 0.8926], ["O", 0.3919, 0.3204, 0.7661], ["O", 0.6033, 0.0701, 0.907], ["O", 0.0248, 0.0302, 0.8729], ["O", 0.3913, 0.1784, 0.9496], ["O", 0.1585, 0.5292, 0.108], ["O", 0.8307, 0.4236, 0.0433], ["Ta", 0.9899, 0.4831, 0.4978], ["O", 0.17, 0.2308, 0.823], ["Ta", 0.0512, 0.7666, 0.3737], ["Ta", 0.3834, 0.9293, 0.645], ["O", 0.4612, 0.281, 0.4869], ["O", 0.5035, 0.3218, 0.242], ["O", 0.5954, 0.504, 0.1193], ["O", 0.3029, 0.6734, 0.9189], ["O", 0.9671, 0.6362, 0.4292], ["O", 0.8462, 0.1734, 0.2409], ["Ta", 0.01, 0.1864, 0.8247], ["Ta", 0.1302, 0.8458, 0.6556], ["O", 0.7925, 0.6431, 0.1879], ["Ga", 0.4508, 0.7248, 0.2112], ["Ta", 0.1955, 0.5159, 0.2735], ["Ta", 0.6379, 0.0242, 0.088], ["O", 0.1411, 0.9186, 0.3565], ["O", 0.9182, 0.1557, 0.454], ["Ta", 0.1608, 0.616, 0.9704], ["O", 0.3606, 0.8424, 0.2632], ["O", 0.7731, 0.394, 0.2792], ["Ta", 0.8114, 0.2682, 0.3702], ["Ta", 0.5975, 0.6656, 0.4631], ["Ta", 0.6349, 0.0596, 0.5502], ["Ta", 0.2217, 0.208, 0.1956], ["O", 0.979, 0.2216, 0.0002], ["O", 0.4425, 0.8633, 0.8229], ["O", 0.6711, 0.2142, 0.4303], ["O", 0.4392, 0.7069, 0.5051], ["O", 0.3931, 0.4874, 0.5967], ["O", 0.7623, 0.9876, 0.4775], ["O", 0.7813, 0.5182, 0.8183], ["O", 0.0671, 0.4481, 0.3438], ["O", 0.0908, 0.8254, 0.8111], ["O", 0.7661, 0.0695, 0.6728], ["O", 0.2145, 0.2582, 0.0463], ["O", 0.342, 0.1502, 0.3301], ["O", 0.1356, 0.6825, 0.2705], ["Ta", 0.0722, 0.4941, 0.7421], ["Ta", 0.4847, 0.3522, 0.6367], ["O", 0.1498, 0.7453, 0.5162], ["Ta", 0.2898, 0.9682, 0.3263], ["O", 0.4902, 0.9577, 0.047], ["O", 0.9579, 0.5627, 0.6457], ["O", 0.6122, 0.4377, 0.6768], ["O", 0.2521, 0.0452, 0.1787], ["O", 0.992, 0.9065, 0.5738], ["O", 0.4854, 0.7202, 0.0593], ["O", 0.3739, 0.5791, 0.2245], ["O", 0.0985, 0.4054, 0.5937], ["O", 0.9775, 0.368, 0.8138], ["O", 0.2092, 0.9807, 0.6611], ["O", 0.9166, 0.8312, 0.2957], ["O", 0.5974, 0.5183, 0.428], ["O", 0.278, 0.3702, 0.2421], ["O", 0.033, 0.5991, 0.8707], ["Ta", 0.426, 0.0293, 0.908], ["Ta", 0.502, 0.1964, 0.3513], ["O", 0.6552, 0.671, 0.6245], ["O", 0.2512, 0.5582, 0.4268], ["O", 0.3004, 0.7825, 0.6633], ["O", 0.3461, 0.96, 0.4867], ["Ta", 0.4672, 0.7198, 0.9008], ["O", 0.6633, 0.3174, 0.8828], ["Ta", 0.4519, 0.4471, 0.1544], ["Ta", 0.306, 0.6226, 0.5647], ["O", 0.6964, 0.8953, 0.1719], ["Ga", 0.7497, 0.4927, 0.1603], ["O", 0.2008, 0.456, 0.8765], ["O", 0.5495, 0.9371, 0.6148], ["O", 0.2635, 0.9669, 0.9454], ["O", 0.1982, 0.5913, 0.6881], ["Ta", 0.8984, 0.046, 0.5687], ["O", 0.4813, 0.5811, 0.8055], ["O", 0.3888, 0.4105, 0.0129], ["O", 0.8693, 0.3799, 0.4868], ["Ta", 0.7612, 0.7749, 0.2702], ["O", 0.5822, 0.7304, 0.2985]]}, "structure_after_r2scan": {"lattice_angstrom": [[11.711, 0.062, -0.343], [0.062, 11.215, -0.403], [-0.343, -0.403, 11.363]], "sites_fractional": [["O", 0.1559, 0.7758, 0.0317], ["O", 0.584, 0.1756, 0.6561], ["O", 0.8305, 0.205, 0.8061], ["O", 0.8051, 0.0684, 0.0377], ["Ta", 0.9522, 0.1253, 0.0911], ["O", 0.0205, 0.9731, 0.1036], ["O", 0.6505, 0.1494, 0.2235], ["O", 0.4208, 0.0192, 0.7348], ["O", 0.7438, 0.7253, 0.4619], ["Ta", 0.2914, 0.306, 0.8704], ["Ga", 0.6725, 0.1652, 0.8031], ["Ta", 0.6557, 0.5753, 0.7821], ["O", 0.66, 0.692, 0.9114], ["O", 0.5222, 0.0406, 0.3865], ["Ta", 0.1416, 0.934, 0.9904], ["O", 0.0852, 0.2064, 0.1944], ["O", 0.9826, 0.0865, 0.6806], ["Ta", 0.8196, 0.3654, 0.9156], ["O", 0.3818, 0.3081, 0.7336], ["O", 0.6139, 0.0624, 0.9084], ["O", 0.0472, 0.0768, 0.9309], ["O", 0.404, 0.1853, 0.9132], ["O", 0.1645, 0.5324, 0.0945], ["O", 0.814, 0.4425, 0.0642], ["Ta", 0.9966, 0.4806, 0.4816], ["O", 0.161, 0.2284, 0.7937], ["Ta", 0.0528, 0.7838, 0.3886], ["Ta", 0.3753, 0.9091, 0.6135], ["O", 0.4635, 0.2944, 0.4629], ["O", 0.4709, 0.2807, 0.1949], ["O", 0.5723, 0.4958, 0.1309], ["O", 0.3323, 0.6602, 0.9368], ["O", 0.985, 0.641, 0.4395], ["O", 0.8787, 0.186, 0.2303], ["Ta", 0.0036, 0.1893, 0.8176], ["Ta", 0.1331, 0.8347, 0.6735], ["O", 0.7589, 0.6522, 0.2268], ["Ga", 0.4504, 0.7256, 0.2361], ["Ta", 0.1929, 0.5299, 0.2687], ["Ta", 0.6584, 0.0327, 0.0978], ["O", 0.1281, 0.934, 0.3442], ["O", 0.894, 0.1289, 0.4554], ["Ta", 0.1849, 0.6148, 0.9634], ["O", 0.3372, 0.8344, 0.2581], ["O", 0.7271, 0.3802, 0.2845], ["Ta", 0.7941, 0.2506, 0.3525], ["Ta", 0.5882, 0.6917, 0.4972], ["Ta", 0.626, 0.0455, 0.5335], ["Ta", 0.2351, 0.2088, 0.1699], ["O", 0.9496, 0.26, 0.9881], ["O", 0.4796, 0.848, 0.8698], ["O", 0.6645, 0.2034, 0.4406], ["O", 0.4199, 0.7356, 0.5341], ["O", 0.3865, 0.5007, 0.6146], ["O", 0.7411, 0.9571, 0.4444], ["O", 0.7974, 0.5016, 0.8266], ["O", 0.0738, 0.4512, 0.3293], ["O", 0.0906, 0.8654, 0.8291], ["O", 0.7606, 0.0351, 0.6496], ["O", 0.2272, 0.2459, 0.0164], ["O", 0.3417, 0.144, 0.3029], ["O", 0.1216, 0.6867, 0.2717], ["Ta", 0.0541, 0.4989, 0.7386], ["Ta", 0.4792, 0.3575, 0.6232], ["O", 0.1834, 0.7681, 0.5044], ["Ta", 0.2747, 0.9737, 0.3106], ["O", 0.4977, 0.01, 0.074], ["O", 0.9335, 0.5393, 0.6327], ["O", 0.6146, 0.4255, 0.674], ["O", 0.2317, 0.0281, 0.1447], ["O", 0.9964, 0.8718, 0.5598], ["O", 0.5107, 0.7358, 0.0971], ["O", 0.3695, 0.5814, 0.226], ["O", 0.1133, 0.4248, 0.5867], ["O", 0.9794, 0.3678, 0.8043], ["O", 0.2118, 0.9687, 0.6526], ["O", 0.905, 0.8396, 0.3298], ["O", 0.5635, 0.5445, 0.4432], ["O", 0.2771, 0.376, 0.2277], ["O", 0.045, 0.6178, 0.8666], ["Ta", 0.4407, 0.0221, 0.9076], ["Ta", 0.5129, 0.1936, 0.3331], ["O", 0.6431, 0.6772, 0.6608], ["O", 0.2604, 0.5626, 0.4253], ["O", 0.3042, 0.7825, 0.6985], ["O", 0.3334, 0.9801, 0.4722], ["Ta", 0.4952, 0.7052, 0.937], ["O", 0.6702, 0.3113, 0.9002], ["Ta", 0.431, 0.435, 0.1468], ["Ta", 0.2934, 0.6324, 0.5773], ["O", 0.6998, 0.9029, 0.1834], ["Ga", 0.7245, 0.4975, 0.1801], ["O", 0.2034, 0.4623, 0.8445], ["O", 0.5445, 0.9159, 0.578], ["O", 0.2855, 0.9739, 0.9356], ["O", 0.1549, 0.6402, 0.673], ["Ta", 0.8866, 0.0096, 0.5526], ["O", 0.5051, 0.5572, 0.8317], ["O", 0.3724, 0.4184, 0.9947], ["O", 0.8881, 0.362, 0.4487], ["Ta", 0.7466, 0.7951, 0.3138], ["O", 0.5679, 0.7714, 0.3417]]}, "run_times": ["r²SCAN and HSE06 on the channel in our DFT code, 2 runs (3 to 12 atoms): 24 to 45 s each on 16 vCPUs (AMD EPYC, Intel Xeon).", "melt, quench and vibrations of the glass with PET-MAD, 6 runs (102 atoms): 1,835 to 2,426 s each on 4 vCPUs (AMD EPYC).", "r²SCAN relaxation of the glass in our DFT code, 6 runs (102 atoms): 229 to 603 s each on 16 vCPUs (AMD EPYC).", "levels of the glass in our DFT code, once with HSE06 and twice with dielectric-dependent PBE0, 6 runs (102 atoms): 253 to 460 s each on 16 vCPUs (AMD EPYC, Intel Xeon).", "melt and quench of the film with PET-MAD, 16 runs (128 atoms): 971 to 2,256 s each on 4 vCPUs (AMD EPYC, Intel Xeon).", "relaxation of the sheet on the film with PET-MAD and D3, 16 runs (164 atoms): 318 to 765 s each on 4 vCPUs (AMD EPYC, Intel Xeon).", "r²SCAN+rVV10 relaxation of the stack in our DFT code, 16 runs (164 atoms): 89 to 148 s each on 16 vCPUs (AMD EPYC)."]}